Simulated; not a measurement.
{"formula": "Ga2O3", "space_group": "C2/m", "property": "point defect", "of": {"defect": "Zn on Ga's site", "site": ["Ga", "4i", 0.0905, 0, 0.2948]}, "method": {"name": "r²SCAN supercell at one k-point, searched from several starting structures in PBEsol, corrected for its size, and set against HSE06's band edges, with the energies of the states that are stable or nearly so from a larger supercell of 160 atoms", "program": "VASP 6.6.1, with our DFT code for the band edges and the permittivity, and pydefect 0.10.1 for the correction", "known_error": "Twenty-four acceptors' levels were 0.26 eV from measured ones on average, and mostly too deep, and localised holes were up to 0.8 eV too deep; formation energies were 0.5 eV off for Schottky and Frenkel pairs, nearly all in halides, and a like calculation of neutral oxygen vacancies was 0.8 eV off; those tests had no larger supercell, with which 21 acceptors' error fell from 0.22 to 0.16 eV."}, "notes": ["Only the nearest neighbours are listed, so longer bonds may be left out. An element's sites are numbered in the order in which the structure lists them. HSE06 often makes so wide a gap too narrow, by a few tenths of an eV or, in the widest, by over 2 eV, so levels may lie further from one edge or both than is given, and one just inside the true gap may be missed. The edges' error also passes into the formation energies of charged states, and of those with a shallow or localised carrier.", "The remaining notes are on the crystal's structure and ground state.", "The gap in r²SCAN is typically 20 to 30% too narrow, by our tests."], "caution": "Some of these results are doubtful; see the notes after them.", "structure": {"cell": {"a": 12.255, "b": 3.039, "c": 5.808, "beta": 103.81}, "sites": [["Ga", "4i", 0.0905, 0, 0.2948], ["Ga", "4i", 0.3413, 0, 0.1855], ["O", "4i", 0.1642, 0, 0.6092], ["O", "4i", 0.1733, 0, 0.0635], ["O", "4i", 0.4963, 0, 0.7562]], "relaxed_in": "r²SCAN", "starting_structure": "a measured one from the Crystallography Open Database"}, "values": {"host_band_gap_eV": 4.18, "stable_charges": [0, -1], "further_charges_may_be_stable": true, "transition_levels": [{"charges": "0/-1", "above_valence_band_eV": 1.48, "below_conduction_band_eV": 2.7, "kind": "hole localised at the defect"}], "formation_energy_with_fermi_level_at_valence_band_top_eV": {"+1": 2.62, "0": 2.07, "-1": 3.54}, "formation_energy_with_fermi_level_in_mid_gap_eV": 1.46, "growth_for_these_energies": {"favours_the_defect": "most", "chemical_potentials_from_elements_at_0_K_eV": {"Zn": -2.55, "Ga": -3.57}, "in_equilibrium_with": ["O₂ gas at 1000 K and 1 bar", "solid ZnGa₂O₄ from the Materials Project"]}, "unpaired_electrons": {"0": 1, "-1": 0}, "capture_of_a_carrier": {"charge_before": 0, "captures": "electron", "zero_phonon_line_eV": 2.7, "relaxation_energy_eV": 1.07, "mean_phonon_energy_meV": 54, "huang_rhys_factor": 19.9, "classical_barrier_to_nonradiative_capture_eV": 0.62, "emission_peak_if_radiative_eV": 1.63, "emission_width_at_300_K_eV": 0.64}}, "measured": ["Measured on Ga2O3 (β, C2/m): defect level above the valence band 0.79 eV (film, for Zn, deep acceptor, Zn on Ga site, Mg-Zn co-doped, optical absorption)."], "ground_state": {"method": "r²SCAN", "program": "our DFT code", "energy_above_hull_meV_per_atom": 0, "magnetic_order": "none"}, "notes_on_the_results": {"notes": ["Charges from +1 to −1 were calculated, in a supercell of 80 atoms whose images lie 9.5 Å apart. There, at one mean-value k-point, away from Γ, VASP relaxed 36 defect structures with PBEsol, and then, with r²SCAN, the best at each charge that the defect held. A relaxation stops, often at its first step in the second functional, once it is predicted to gain under 4 meV more in the first or 8 meV in the second, and that gain is counted. One that runs out of steps may have up to 50 meV left. The size correction (after Kumagai and Oba) uses a static permittivity of 10.0 to 12.4 by axis. Each of two sites of Ga had its own search through the charges. The numbers here are for the site Ga1, on which the defect costs least in r²SCAN, to within 0.05 eV, at a charge of 0.", "Aligned by the mean electrostatic potential, HSE06's valence-band top lies 0.85 eV below r²SCAN's, and its conduction-band bottom 0.33 eV above r²SCAN's, whose gap is 3.00 eV with the supercell's settings. Unless it is said below, a deep level stays put while those edges move, so its depth changes by that edge's shift.", "With r²SCAN, VASP also relaxed the states that are stable or nearly so in a larger supercell, of 160 atoms whose images lie 12.2 Å apart, and corrected them likewise. That changed their energies by 0.00 eV at 0, +0.02 eV at 0 with the hole trapped and −0.01 eV at −1. The results include those changes, while the structures, the relaxation that follows a capture and any other state's energy are the first cell's. Counting from the valence-band top, the first cell alone gave (0/−1) at 1.50 eV.", "At the level (0/−1) the hole is localised on a single O (one with 2 Ga and 1 Zn neighbours). Its energy is taken from the orbital that it empties, in the distorted cell with that orbital filled, since r²SCAN would spread it out, and moves with the valence-band top from r²SCAN to HSE06. It isn't known whether the defect can turn positive, since no starting structure put a second hole into the first one's distortion.", "At a charge of −1, it has 4 O at 1.91 to 1.96 Å, where Ga had 4 O at 1.83 to 1.87 Å. At a charge of 0 the defect has the localised hole. 70% of its orbital is on one O, with 12% on another O nearby. The first O's 2 bonds to Ga, of 1.80 to 1.88 Å, lengthen by between 0.10 and 0.14 Å, and its bond to Zn, of 1.93 Å, lengthens by 0.07 Å. Farther out, one O at 2.82 Å moves most, by 0.22 Å inwards.", "At a charge of +1 it or the atoms near it can rearrange, but the best such structure that was found misses being stable by 0.55 eV where it comes nearest: it has 4 O at 1.81 to 2.05 Å, where Ga had 4 O at 1.83 to 1.87 Å, and lies 0.6 Å off the site, and one O atom has moved 1.0 Å off its site.", "At a charge of 0 the defect can capture an electron from the conduction-band bottom, which frees 2.70 eV. The atoms then move, by 2.1 amu^½ Å in mass-weighted distance, and give 1.07 eV to phonons, so the emission peaks at 1.63 eV. Of that relaxation, 0.34 eV is the correction for the cell's size, mostly for the ions' polarisation beyond it. The motion and its forces are only those within the cell. By the forces that set off that motion, the phonons' mean energy is 54 meV, and so the Huang–Rhys factor is 20. That makes the band 0.56 eV wide at half its height in the cold, and 0.64 eV at 300 K. The two states' parabolas cross 0.62 eV up, which is the classical barrier to capture without light. Any error in HSE06's gap passes into these energies. Stiff modes rule the phonons' mean energy, so the Huang–Rhys factor is a lower bound. In our tests in GaN, this method's emission peaks were 0.15 to 0.9 eV too low.", "The levels on the other site are only for information, and are from r²SCAN's energies in the first supercell, counted from HSE06's valence-band top. On Ga2 it costs 0.04 eV more in mid-gap, and has (0/−1) at 1.39 eV.", "By this method a hole also traps itself in the perfect crystal, by 0.67 eV, so no more than the rest of its depth binds it to the defect.", "O₂ is taken as no richer than at 1000 K and 1 bar, and all else is at 0 K. With the Fermi level less than 0.63 eV below the conduction-band bottom its energy is below zero, so it would form until it had pushed the Fermi level back."]}, "run_times": {"this_property": ["Our DFT code, r²SCAN single point (10 atoms, 96 k-points): 14 s on 4 vCPUs (Intel Xeon).", "Our DFT code, HSE06 single point with band energies (10 atoms, 72 k-points, bands at 5 k-points): 32 s on 16 vCPUs (Intel Xeon).", "Our DFT code, r²SCAN single point with band energies (10 atoms, 200 k-points, bands at 4 k-points): 5 s on 4 vCPUs (Intel Xeon).", "Our DFT code, r²SCAN DFPT Γ-point phonons, permittivity and Born charges with their ground state (10 atoms, 96 k-points, further k-points of its own for the field's response): 20 s on 16 vCPUs (Intel Xeon).", "pydefect, finite-size charge corrections, 49 runs: 2 to 4 s each on 4 vCPUs (AMD EPYC), summing to 2.0 min.", "Its runs, timed or not, include those on the perfect crystal, and any on an element, but not those behind its hull of competing phases."]}}